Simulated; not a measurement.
{"material": "amorphous SiO₂/largely crystalline HfO₂ with an oxide layer of 75% P and 25% Nd", "family": "dipole layers between amorphous silica and largely crystalline hafnia", "design": {"dopant": "P", "codopant": "Nd", "share": 25}, "added_cations_1e14_per_cm2": {"Nd": 1.81, "P": 5.44}, "method": "Learned potentials made this structure. NEP89 quenched the two films, and PET-MAD relaxed them, and then, with every mass set to 25 u, melted the middle of the stack at 5000 K, held it at 3200 K for 4.5 ps, cooled it to 1400 K in 9 ps and then to 100 K, and relaxed it. r²SCAN in our DFT code at 500 eV (PAW, Γ point, dipole correction) then relaxed it for up to 12 steps, towards 0.12 eV/Å. Atoms tagged 0 stayed where the potentials put them, and those tagged 2 moved as one body. The undoped stacks' and crystalline oxides' values were calculated beforehand in our DFT code, with the same PAW files. A threshold shift is the vacuum step of a blank, which is the same stack with a layer of HfO₂, less this stack's. The learned potential is poor for open 4f shells, so it melted La in place of Nd, and only the DFT relaxation tells the two apart. There Nd is trivalent, with its 4f electrons held in the core, so their levels are left out of the gap. In trials with P alone, no chain of bonds joined the silica to the hafnia in 3 of 16 cells. The shift of such a cell is that of two separate faces with the oxide between them, and not of a bonded gate stack.", "check_against_measurements": "This method missed its check: for six elements, differences between mean shifts were 0.32 V off, where 0.25 was allowed and predicting no change gives 0.44. That supports a large change's direction, and not its size. The other quantities are unchecked. No measured shift was compared for Nd. No measured shift was compared for P.", "limits": "There is no silicon channel, gate metal or fixed charge, and the layer was put at the interface by hand. The potentials have no explicit long-range electrostatics. PET-MAD's energies favour large dipoles more than r²SCAN's do, so it probably exaggerates differences between layers. The slab's free faces can set its gap. The melt's height is fixed by an assumed volume for each oxide, which the added thickness mostly repeats.", "note": "This is one small glass. Its step scatters from glass to glass by 0.6 to 1.2 V, depending on the layer, so only the mean of many is a prediction. A state's shares are as our DFT code divides it among the atoms, and another division would give other shares.", "caution": "Some of these results are doubtful; see the notes after them.", "zero_of_the_shifts": "The blank only adds HfO₂ to HfO₂, which should shift nothing, yet its vacuum step lies 0.26 ± 0.05 V from that of the stack with no layer, for an unknown cause. So the zero of these shifts is unsure by about that much, and those from the blank were mostly more negative than the measured ones.", "threshold_shift_of_all_cells_V": {"mean": -0.706, "standard_error": 0.099, "cells": 126, "mean_from_the_stack_with_no_layer": -0.432}, "r2SCAN": {"vacuum_step_hafnia_less_silica_eV": -0.923, "slab_gap_eV": 4.125, "highest_filled_state_shares": {"O": 0.94, "Si": 0.0, "Hf": 0.06, "Nd": 0.0, "P": 0.0}, "lowest_empty_state_shares": {"O": 0.39, "Si": 0.0, "Hf": 0.61, "Nd": 0.0, "P": 0.0}, "threshold_shift_V": -0.045, "largest_force_left_eV_per_angstrom": 0.076, "dopants": {"Nd": {"effective_coordination_number": 5.01, "oxygen_bond_angstrom": 2.36, "share_of_its_oxygens_on_Si": 0.2, "share_of_its_oxygens_on_Hf": 0.2}, "P": {"effective_coordination_number": 3.9, "oxygen_bond_angstrom": 1.534, "share_of_its_oxygens_on_Si": 0.18, "share_of_its_oxygens_on_Hf": 0.41}}, "Si_O_Si_bridges": 45, "oxygens_on_one_Si": 6, "O_O_bonds": 0}, "structure_from_the_learned_potentials": {"cell_angstrom": [10.5, 10.5, 30.0], "elements": "O O O Si O O Si O O Si Si Si O O Si Si O Si O Si O Si Si Si O O Si O Si O O O Si Si O O Si O O Si O O Si O O O O O O O O O O Si O Si Si O O Si O O O O O O O O Si O O O O Hf Hf O O O O O O O O Hf Hf O O Hf O O O Hf O O O O Hf Hf O O O O Hf O Hf O O O Hf O Hf Hf O O O O O Hf Hf Hf O O O Hf Hf O O Hf O Hf O O O Hf O Hf O O O O Hf O Hf O O O O Nd O O Nd O O P O P P O P O O O O P O O O O P O", "tags": "01101111001111000100001000001101110101111011110100001100111001111000101021211221222121121211111111222211122221221211122112212211122222112112221111111111111111111111111111", "positions_angstrom": [[9.99, 1.163, 5.284], [6.828, 1.255, 10.75], [4.995, 0.464, 13.234], [6.334, 0.602, 7.074], [10.157, 8.18, 9.243], [0.688, 5.719, 14.632], [0.241, 4.318, 14.116], [0.464, 9.281, 11.352], [8.33, 4.993, 7.776], [7.31, 4.896, 9.04], [0.111, 1.698, 9.188], [4.267, 8.568, 9.742], [8.298, 9.537, 10.55], [0.551, 2.798, 10.283], [10.016, 8.405, 7.664], [2.273, 7.023, 6.894], [2.165, 5.665, 5.996], [7.715, 6.536, 11.611], [5.89, 4.426, 8.36], [10.462, 2.546, 6.073], [2.137, 4.033, 8.065], [7.879, 7.685, 5.85], [4.096, 4.278, 11.515], [8.198, 4.75, 6.16], [9.816, 9.944, 7.164], [5.176, 10.099, 6.522], [4.969, 8.501, 6.744], [7.59, 0.715, 6.055], [6.891, 2.787, 11.189], [7.379, 6.164, 10.051], [8.616, 7.689, 7.288], [5.431, 3.356, 11.592], [1.237, 3.855, 11.273], [9.628, 8.621, 10.699], [2.608, 6.528, 8.419], [7.645, 3.663, 10.06], [9.007, 10.452, 5.839], [2.719, 3.48, 11.887], [3.873, 4.67, 9.957], [7.79, 0.374, 9.799], [2.734, 10.47, 11.787], [3.49, 7.952, 6.299], [4.808, 7.105, 12.103], [9.094, 7.401, 11.648], [9.113, 1.234, 9.528], [7.835, 2.819, 12.556], [8.546, 9.016, 5.087], [0.278, 4.098, 12.519], [6.987, 0.029, 8.439], [0.841, 7.789, 6.943], [8.214, 6.169, 5.317], [1.482, 3.083, 5.712], [4.413, 7.177, 10.54], [4.269, 9.975, 12.229], [6.249, 7.796, 6.006], [5.566, 3.624, 6.961], [2.525, 5.137, 9.203], [6.43, 7.234, 12.259], [1.17, 0.5, 9.482], [2.477, 4.132, 6.48], [10.492, 2.224, 7.656], [8.024, 5.259, 12.594], [4.95, 9.703, 10.71], [2.686, 8.98, 9.637], [4.319, 5.587, 12.479], [5.664, 2.043, 7.274], [4.088, 3.887, 6.333], [4.992, 8.235, 8.333], [1.774, 9.955, 10.581], [6.736, 4.058, 5.913], [1.393, 5.203, 10.366], [9.41, 3.754, 5.73], [3.446, 0.407, 22.899], [9.593, 0.798, 19.418], [2.033, 5.664, 23.384], [3.031, 5.31, 17.128], [7.845, 9.917, 16.722], [8.654, 2.165, 24.864], [8.656, 9.161, 24.865], [7.346, 5.737, 21.22], [0.918, 0.414, 23.099], [6.169, 3.915, 23.099], [0.596, 9.165, 24.911], [8.152, 3.862, 20.686], [9.95, 0.413, 24.491], [1.285, 0.399, 19.519], [6.02, 3.654, 19.829], [2.034, 9.164, 23.384], [5.973, 2.991, 17.307], [8.655, 5.665, 24.866], [10.264, 8.336, 17.46], [0.852, 4.026, 20.509], [7.368, 2.134, 21.372], [2.134, 2.886, 17.058], [7.652, 0.657, 19.268], [6.118, 8.049, 17.91], [6.221, 6.724, 19.721], [1.009, 8.89, 18.891], [8.698, 7.408, 22.907], [3.404, 9.162, 24.857], [8.698, 0.409, 22.908], [0.596, 2.165, 24.912], [8.174, 8.042, 17.316], [2.139, 2.446, 21.24], [3.082, 7.219, 20.71], [6.17, 0.416, 23.099], [3.445, 3.911, 22.901], [0.917, 3.914, 23.096], [4.698, 7.414, 24.486], [2.221, 5.37, 21.266], [7.286, 9.165, 23.392], [2.032, 2.165, 23.384], [7.108, 9.243, 21.309], [5.844, 2.164, 24.912], [8.034, 3.876, 18.622], [0.823, 7.35, 20.222], [9.867, 2.62, 20.331], [4.697, 0.413, 24.485], [9.95, 3.913, 24.49], [4.399, 8.99, 18.232], [2.825, 7.81, 18.756], [0.919, 7.413, 23.098], [6.171, 7.415, 23.101], [4.15, 3.754, 20.893], [4.698, 3.914, 24.485], [5.844, 5.663, 24.913], [9.828, 5.247, 20.836], [2.972, 0.591, 20.707], [8.126, 1.532, 15.512], [7.284, 2.165, 23.391], [3.403, 2.162, 24.855], [3.405, 5.665, 24.856], [0.598, 5.663, 24.911], [9.95, 7.413, 24.49], [9.762, 9.338, 20.03], [9.403, 7.352, 20.81], [3.447, 7.41, 22.9], [6.121, 5.425, 18.134], [8.244, 7.145, 19.225], [8.695, 3.912, 22.908], [7.285, 5.665, 23.393], [5.844, 9.166, 24.912], [6.349, 0.465, 20.681], [2.468, 9.183, 21.239], [1.05, 4.496, 18.576], [9.846, 10.185, 15.206], [2.335, 9.084, 15.013], [5.818, 1.735, 15.09], [4.67, 1.823, 21.108], [4.36, 10.247, 16.201], [0.129, 7.918, 15.016], [2.393, 9.798, 17.425], [9.143, 3.98, 14.413], [2.433, 4.242, 17.918], [2.151, 0.981, 15.534], [7.864, 4.041, 13.556], [6.5, 3.936, 18.333], [4.528, 0.072, 19.422], [2.834, 10.1, 15.978], [6.637, 3.984, 14.386], [3.658, 2.919, 15.013], [8.561, 7.223, 15.671], [4.168, 8.403, 12.828], [8.918, 0.412, 16.159], [1.096, 3.056, 14.796], [3.247, 3.636, 19.102], [9.746, 0.896, 17.421], [4.629, 5.74, 20.646], [2.334, 2.542, 15.546], [4.853, 8.136, 20.112]]}, "structure_after_r2SCAN": {"cell_angstrom": [10.5, 10.5, 30.0], "elements": "O O O Si O O Si O O Si Si Si O O Si Si O Si O Si O Si Si Si O O Si O Si O O O Si Si O O Si O O Si O O Si O O O O O O O O O O Si O Si Si O O Si O O O O O O O O Si O O O O Hf Hf O O O O O O O O Hf Hf O O Hf O O O Hf O O O O Hf Hf O O O O Hf O Hf O O O Hf O Hf Hf O O O O O Hf Hf Hf O O O Hf Hf O O Hf O Hf O O O Hf O Hf O O O O Hf O Hf O O O O Nd O O Nd O O P O P P O P O O O O P O O O O P O", "tags": "01101111001111000100001000001101110101111011110100001100111001111000101021211221222121121211111111222211122221221211122112212211122222112112221111111111111111111111111111", "positions_angstrom": [[9.99, 1.163, 5.284], [6.762, 1.246, 10.719], [4.924, 0.482, 13.141], [6.334, 0.602, 7.074], [10.116, 8.15, 9.244], [0.354, 5.844, 14.429], [-0.03, 4.415, 13.96], [0.425, 9.249, 11.339], [8.33, 4.993, 7.776], [7.31, 4.896, 9.04], [0.078, 1.694, 9.184], [4.212, 8.553, 9.716], [8.279, 9.543, 10.549], [0.559, 2.789, 10.252], [10.016, 8.405, 7.664], [2.273, 7.023, 6.894], [2.165, 5.665, 5.996], [7.62, 6.551, 11.6], [5.89, 4.426, 8.36], [10.462, 2.546, 6.073], [2.137, 4.033, 8.065], [7.879, 7.685, 5.85], [4.007, 4.292, 11.536], [8.198, 4.75, 6.16], [9.816, 9.944, 7.164], [5.176, 10.099, 6.522], [4.969, 8.501, 6.744], [7.59, 0.715, 6.055], [6.783, 2.777, 11.164], [7.364, 6.182, 10.027], [8.616, 7.689, 7.288], [5.309, 3.317, 11.555], [1.123, 3.912, 11.241], [9.584, 8.599, 10.698], [2.608, 6.528, 8.419], [7.584, 3.662, 10.07], [9.007, 10.452, 5.839], [2.582, 3.584, 11.929], [3.811, 4.67, 9.973], [7.766, 0.382, 9.805], [2.672, 10.48, 11.735], [3.49, 7.952, 6.299], [4.738, 7.126, 12.089], [9.026, 7.398, 11.68], [9.073, 1.266, 9.531], [7.696, 2.811, 12.538], [8.546, 9.016, 5.087], [0.026, 4.183, 12.364], [6.987, 0.029, 8.439], [0.841, 7.789, 6.943], [8.214, 6.169, 5.317], [1.482, 3.083, 5.712], [4.324, 7.172, 10.528], [4.197, 9.973, 12.17], [6.249, 7.796, 6.006], [5.566, 3.624, 6.961], [2.485, 5.143, 9.199], [6.356, 7.327, 12.189], [1.098, 0.464, 9.453], [2.477, 4.132, 6.48], [10.492, 2.224, 7.656], [7.778, 5.253, 12.573], [4.892, 9.693, 10.67], [2.634, 8.97, 9.593], [4.3, 5.599, 12.478], [5.664, 2.043, 7.274], [4.088, 3.887, 6.333], [4.992, 8.235, 8.333], [1.717, 9.932, 10.549], [6.736, 4.058, 5.913], [1.308, 5.237, 10.308], [9.41, 3.754, 5.73], [2.684, 0.336, 22.529], [8.88, 0.694, 19.189], [1.272, 5.593, 23.014], [2.309, 5.118, 16.742], [7.255, 9.91, 16.282], [7.892, 2.094, 24.493], [7.894, 9.09, 24.494], [6.683, 5.695, 20.864], [0.156, 0.343, 22.728], [5.408, 3.844, 22.729], [-0.166, 9.094, 24.54], [7.484, 3.797, 20.348], [9.188, 0.342, 24.121], [0.58, 0.348, 19.219], [5.331, 3.622, 19.518], [1.272, 9.093, 23.014], [5.278, 2.982, 17.04], [7.893, 5.594, 24.496], [9.586, 8.269, 17.102], [0.203, 3.908, 20.058], [6.664, 2.057, 21.0], [1.787, 2.611, 16.793], [6.947, 0.547, 18.898], [5.462, 8.057, 17.593], [5.542, 6.756, 19.419], [0.316, 8.859, 18.533], [7.936, 7.337, 22.536], [2.642, 9.091, 24.487], [7.936, 0.338, 22.537], [-0.166, 2.094, 24.541], [7.488, 8.009, 16.943], [1.392, 2.358, 20.898], [2.349, 7.156, 20.325], [5.408, 0.345, 22.728], [2.683, 3.84, 22.53], [0.155, 3.843, 22.726], [3.936, 7.343, 24.115], [1.496, 5.292, 20.894], [6.524, 9.094, 23.021], [1.27, 2.094, 23.013], [6.3, 9.163, 20.926], [5.082, 2.093, 24.542], [7.348, 3.874, 18.289], [0.146, 7.247, 19.801], [9.172, 2.547, 20.02], [3.935, 0.342, 24.114], [9.188, 3.842, 24.12], [3.703, 8.947, 17.862], [2.112, 7.777, 18.35], [0.157, 7.342, 22.727], [5.409, 7.344, 22.73], [3.482, 3.738, 20.59], [3.936, 3.843, 24.114], [5.082, 5.593, 24.542], [9.173, 5.143, 20.437], [2.26, 0.53, 20.364], [7.763, 1.614, 15.33], [6.522, 2.094, 23.02], [2.641, 2.091, 24.484], [2.643, 5.594, 24.485], [-0.164, 5.592, 24.54], [9.188, 7.342, 24.12], [9.09, 9.238, 19.75], [8.739, 7.215, 20.446], [2.685, 7.339, 22.529], [5.419, 5.425, 17.849], [7.576, 7.107, 18.864], [7.933, 3.841, 22.537], [6.523, 5.594, 23.022], [5.082, 9.095, 24.542], [5.612, 0.41, 20.293], [1.729, 9.109, 20.87], [0.282, 4.18, 18.054], [9.363, 10.186, 14.917], [1.719, 8.967, 14.706], [5.484, 1.712, 14.995], [3.949, 1.784, 20.769], [3.742, 10.121, 15.898], [-0.489, 7.904, 14.775], [1.687, 9.836, 17.06], [8.916, 4.019, 14.373], [1.743, 4.051, 17.549], [1.679, 0.91, 15.04], [7.631, 4.021, 13.534], [5.814, 3.947, 18.043], [3.81, 0.02, 19.069], [2.218, 10.021, 15.626], [6.384, 3.933, 14.324], [3.35, 2.767, 14.771], [7.905, 7.183, 15.319], [4.083, 8.422, 12.804], [8.426, 0.376, 15.879], [0.837, 3.15, 14.575], [2.452, 3.643, 18.877], [9.189, 0.702, 17.222], [3.95, 5.715, 20.336], [1.999, 2.433, 15.248], [4.095, 8.089, 19.742]]}, "notes_on_the_results": {"known_limit": "Where our DFT code holds a lanthanide's 4f shell in the core, it uses pslibrary's PAW files with an added f projector. That projector was set by agreement with VASP, so a repeat in VASP isn't wholly independent. "}, "run_times": ["melt and quench of 2 cells with the learned potential PET-MAD, 64 runs (170 atoms): 2,519 to 5,143 s each on 4 vCPUs (AMD EPYC, Intel Xeon).", "r²SCAN relaxation in our DFT code, 127 runs (170 atoms): 147 to 1,183 s each on 16 vCPUs (AMD EPYC, Intel Xeon).", "HSE06 single point in our DFT code, 4 runs (170 atoms): 701 to 963 s each on 16 vCPUs (Intel Xeon).", "r²SCAN relaxation in our DFT code (170 atoms): 905 s on 16 vCPUs (Intel Xeon)."]}